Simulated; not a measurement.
{"material": "amorphous Sb₂₀Ag₁₅As₁₅Se₅₀", "nominal_atomic_percent": {"Ag": 15.0, "As": 15.0, "Sb": 20.0, "Se": 50.0}, "how_its_cells_were_made": "The learned potential PET-MAD-S 1.6 cooled 6 melts of about 100 atoms (starting temperature 1000 to 1200 K) at 8.2 to 9.5 K/ps, under 1 GPa and with its pressure corrected to DFT's, to 45% of their starting temperature, and then to 300 K in a few ps. VASP, in r²SCAN+rVV10 without spin, then relaxed each glass's atoms and volume at 0 K. The melts were cooled under a load, which was chosen to bring six trial glasses near their measured densities. So fast a quench leaves more disorder than a real glass has, and the composition may really crystallise or unmix.", "cell": "Number 6 of 6. One cell's values scatter about the glass's.", "atoms_in_the_cell": {"Ag": 15, "As": 15, "Sb": 20, "Se": 50}, "structure": {"method": "A learned potential's quench, last relaxed in r²SCAN+rVV10 by our DFT code.", "cubic_cell_side_angstrom": 13.992, "positions_angstrom": {"Ag": [[11.77, 5.65, 2.29], [6.82, 11.86, 5.07], [3.92, 5.74, 2.8], [11.12, 3.33, 9.66], [5.61, 8.55, 10.67], [5.11, 6.4, 12.77], [5.07, 12.3, 9.42], [5.57, 13.95, 6.51], [8.09, 13.63, 9.66], [12.75, 2.52, 13.3], [13.01, 5.57, 8.29], [1.68, 0.47, 7.74], [11.65, 1.26, 7.46], [3.12, 8.4, 3.67], [8.39, 1.0, 5.67]], "As": [[4.31, 1.05, 13.56], [6.64, 8.11, 2.19], [6.38, 5.49, 4.96], [4.28, 12.81, 0.62], [5.79, 8.29, 7.7], [9.74, 0.92, 2.01], [2.5, 3.43, 11.84], [0.37, 4.75, 11.69], [1.37, 5.08, 5.39], [3.92, 9.95, 7.73], [1.76, 12.83, 0.8], [11.72, 7.36, 4.23], [6.4, 0.44, 3.0], [7.65, 2.98, 7.43], [5.75, 4.61, 7.19]], "Sb": [[8.02, 1.3, 13.14], [4.42, 9.18, 13.41], [7.65, 11.7, 1.35], [0.98, 5.61, 0.7], [3.03, 5.89, 8.76], [7.43, 10.38, 7.32], [0.32, 13.11, 4.15], [9.17, 8.0, 4.85], [10.22, 7.96, 12.42], [4.08, 2.63, 6.37], [0.41, 10.03, 6.03], [1.44, 12.66, 11.0], [13.95, 9.2, 1.67], [11.21, 13.12, 12.51], [13.11, 3.55, 4.9], [8.58, 6.32, 9.21], [10.92, 12.56, 5.16], [12.26, 11.51, 8.61], [13.65, 9.72, 11.94], [10.11, 4.13, 13.73]], "Se": [[2.96, 3.62, 4.2], [13.4, 3.78, 1.51], [11.57, 3.9, 6.99], [10.84, 1.0, 4.17], [1.53, 10.73, 3.05], [9.75, 6.5, 0.68], [7.74, 3.84, 12.79], [8.49, 3.72, 9.58], [4.73, 13.12, 4.23], [7.32, 11.11, 9.76], [7.52, 7.09, 11.43], [5.81, 7.84, 5.3], [1.08, 0.35, 12.96], [13.0, 11.1, 0.1], [3.23, 0.03, 9.75], [1.93, 12.37, 6.04], [11.21, 10.48, 10.76], [5.42, 2.04, 1.45], [12.76, 7.54, 13.0], [0.01, 1.3, 5.9], [1.32, 6.51, 3.25], [8.97, 11.42, 3.7], [10.86, 6.31, 10.48], [8.8, 5.5, 5.43], [1.66, 0.57, 2.46], [2.51, 8.52, 6.33], [0.33, 10.0, 8.67], [8.89, 12.01, 13.07], [0.76, 6.46, 9.97], [9.51, 3.32, 2.16], [4.77, 9.66, 2.09], [6.6, 2.34, 4.43], [13.1, 7.39, 6.17], [7.86, 9.28, 0.45], [11.84, 9.51, 3.21], [2.04, 3.6, 7.9], [13.36, 2.78, 10.81], [9.72, 13.47, 7.29], [9.72, 9.12, 7.16], [3.32, 9.26, 9.94], [11.75, 0.51, 0.74], [2.04, 8.44, 13.29], [9.81, 0.97, 11.16], [4.27, 11.66, 12.52], [5.94, 0.78, 11.77], [5.89, 6.08, 1.21], [2.95, 3.92, 0.16], [13.3, 13.69, 9.61], [6.31, 1.28, 8.53], [4.23, 4.88, 10.85]]}}, "density": {"method": "The volume that VASP's r²SCAN+rVV10 gave after the learned potential's quench.", "known_error": "It was about 4% under the measured density in 32 chalcogenide glasses and films.", "g_per_cm3": 5.53}, "thermal_conductivity": {"method": "Calculated by the harmonic theory of Allen and Feldman, in r²SCAN+rVV10 without spin, by our plane-wave PAW DFT code. That relaxed the cell's atoms again at its volume, to 0.003 eV/Å, and found its force constants by perturbation theory, at 420 eV and Γ. They were interpolated to 4×4×4 wavevectors, with the long-ranged forces of the Born charges. A mode's diffusivity sums its couplings to the others by the heat flux, and we gave that sum's delta function a Gaussian's standard deviation of 0.34 meV, which is four spacings of the lower half of the modes. The modes have Bose–Einstein statistics, and the structure is frozen at every temperature. Anharmonicity, the long free paths of sound waves, any electrons' heat and a film's interfaces are left out.", "known_error": "It usually reads low, and it failed its check on changes. For about 35 chalcogenide glasses and films at room temperature, it gave a median of about 0.75 of the measured value, and 0.6 to 1.15 for eight in ten. Most bulk selenides read about 0.7, as did Ge₂Sb₂Te₅, the best-measured film, while one laboratory's films and two Te-rich glasses mostly read high. It followed the changes among bulk Ge–Ga–Se glasses, but among like tellurides it did worse than assuming none. Other temperatures are unchecked, and many such glasses soften or crystallise below 600 K.", "cautions": ["Some of these results are doubtful; see the notes after them."], "at_300_k_w_per_m_k": 0.176, "along_x_y_and_z_at_300_k_w_per_m_k": [0.167, 0.164, 0.198], "by_temperature_w_per_m_k": {"100 K": 0.161, "150 K": 0.17, "200 K": 0.173, "250 K": 0.175, "300 K": 0.176, "400 K": 0.177, "500 K": 0.178, "600 K": 0.178}, "notes_on_the_results": {"cautions": ["In this cell, some interpolated modes away from Γ are imaginary, and are left out."]}}, "dielectric_response": {"method": "Perturbation theory in r²SCAN+rVV10 by our DFT code, on one shifted k-point, with the ions' part from the harmonic modes at Γ. One soft mode can dominate that part in a cell.", "known_error": "These weren't checked against measurements, and defect levels in a quenched cell's gap can inflate them. In 99 chalcogenide cells the electronic constant was a median 6% above that of a method in VASP, and the static one 9%. In this cell, the program warned that the k-points may be too few for this response.", "electronic_dielectric_constant": 11.9, "static_dielectric_constant": 29.0, "mean_born_charges_e": {"Ag": 1.04, "As": 1.15, "Sb": 3.0, "Se": -1.86}}, "run_times": ["r²SCAN+rVV10 relaxation, perturbation theory with a field and Allen–Feldman sums in our DFT code (100 atoms): 5,371 s on 16 vCPUs (AMD EPYC)."]}